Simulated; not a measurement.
{"formula": "TaRuBe", "space_group": "P-62m", "property": "electric field gradients and quadrupole couplings", "method": {"name": "r²SCAN", "program": "dft", "known_error": "In our tests on 74 crystals, 83 quadrupole couplings of various elements lay typically 10% from the measured ones, and within 25% four times in five, though small ones can be far off."}, "notes": ["The gradients are for atoms at rest. Vzz is the tensor's principal value of largest size. A coupling is the size of eQVzz/h, for the isotope's tabulated quadrupole moment Q (Stone, IAEA, INDC(NDS)-0833, 2021). A site's number counts its element's sites in the structure's order.", "Spin–orbit coupling is left out, which can move the gradients at and beside Ta. In our tests it moved some heavy elements' by next to nothing, and Bi's in Bi₂Se₃ by over half."], "caution": "Some of these results are doubtful; see the notes after them.", "values": {"sites": {"Ta": {"Vzz_1e21_V_per_m2": 13.3, "asymmetry": 0.03, "isotope": "181Ta", "quadrupole_coupling_size_MHz": 1022, "highest_NQR_line_MHz": 219}, "Ru": {"Vzz_1e21_V_per_m2": 8.16, "asymmetry": 0.67, "isotope": "101Ru", "quadrupole_coupling_size_MHz": 90.8, "highest_NQR_line_MHz": 25.4}, "Be1": {"Vzz_1e21_V_per_m2": -0.03}, "Be2": {"Vzz_1e21_V_per_m2": 0.24, "asymmetry": 0.0, "Vzz_axis": "along c", "isotope": "9Be", "quadrupole_coupling_size_MHz": 0.302, "highest_NQR_line_MHz": 0.151}}}, "structure": {"cell": {"a": 6.542, "c": 3.132}, "sites": [["Ta", "3f", 0.4082, 0, 0], ["Ru", "3g", 0.7452, 0, 0.5], ["Be", "1a", 0, 0, 0], ["Be", "2d", "1/3", "2/3", 0.5]], "relaxed_in": "r²SCAN", "starting_structure": "a guess, made by putting other elements into another crystal's structure, and relaxing or resizing it with learned potentials"}, "ground_state": {"method": "r²SCAN", "program": "dft", "energy_above_hull_meV_per_atom": 0, "magnetic_order": "none"}, "notes_on_the_results": {"notes": ["At Ta and Ru, a coarser mesh of k-points may change the gradient by up to a quarter, or by 0.04 × 10²¹ V/m² where it is small.", "At Be1 the asymmetry comes out as 0.00, with Vzz along c, and 9Be's coupling and highest NQR line as 0.037 and 0.019 MHz. Only Vzz is given as a value, and it shows only that the gradient is near zero, since in a metal so small a one may be mostly the k-mesh's noise."]}, "run_times": {"this_property": ["r²SCAN single point with electric field gradients (9 atoms, 4,394 k-points): 24 s on 16 vCPUs (Intel Xeon).", "r²SCAN single point with electric field gradients (9 atoms, 2,000 k-points): 42 s on 4 vCPUs (Intel Xeon).", "Together these used 9.2 vCPU-minutes."]}}